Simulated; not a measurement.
{"formula": "GdO2", "space_group": "C2/m", "property": "band gap and magnetic moments under pressure", "method": {"name": "r²SCAN, from cells of slightly less and more volume with the shape and atoms relaxed, at 0 K", "program": "dft", "known_error": "In our tests of r²SCAN on nine mostly stiff crystals without moments, the gap's dE/d ln V was on average 1.0 eV from the measured one and its dE/dP 7 meV per GPa, though a soft crystal's error per GPa can be many times that, and those tests say nothing of a magnet's slopes."}, "notes": ["The remaining notes are on the crystal's structure and ground state.", "The gap in r²SCAN is typically 20 to 30% too narrow, by our tests.", "r²SCAN can choose the wrong magnetic order, or give one to a crystal that really has none."], "values": {"gap_slope_with_pressure_meV_per_GPa": 13.4, "gap_slope_with_log_volume_eV": -2.0, "least_direct_gap_slope_with_log_volume_eV": -3.84, "log_moment_slope_with_log_volume": 0.02, "hydrostatic_bulk_modulus_GPa": 149}, "structure": {"cell": {"a": 6.587, "b": 3.901, "c": 6.342, "beta": 97.87}, "sites": [["Gd", "4i", 0.1968, 0, 0.2301], ["O", "4i", 0.1508, 0, 0.8576], ["O", "4i", 0.4182, 0, 0.5698]], "relaxed_in": "r²SCAN", "starting_structure": "a guess, made by putting other elements into another crystal's structure, and relaxing or resizing it with learned potentials"}, "ground_state": {"method": "r²SCAN", "program": "dft", "energy_above_hull_meV_per_atom": 0, "band_gap_eV": 3.92, "magnetic_order": "antiferromagnetic"}, "notes_on_the_results": {"notes": ["With 2% less and more volume (steps of 0.02 in ln V), and the shape and atoms relaxed, in the same magnetic order, the pressure changes by +3.11 and −2.85 GPa, which is a bulk modulus of 149 GPa. Each 1% of volume changes a by 0.40%, b by 0.21% and c by 0.40%, and the angles too.", "The r²SCAN gap changes by +39 meV when squeezed and by −41 meV when stretched, so dE/d ln V is −2.00 eV and dE/dP is 13.4 meV per GPa.", "The least direct gap changes by +74 meV when squeezed and by −80 meV when stretched, so its dE/d ln V is −3.84 eV and its dE/dP is 25.8 meV per GPa.", "The integral of the spin density's size, which is 2.35 μB per atom, changes by −0.05% when squeezed and by +0.05% when stretched, so d ln m/d ln V is 0.02."]}, "run_times": {"this_property": ["r²SCAN relaxation in a fixed cell, 9 runs (6 atoms, 500 k-points, spin-polarised): from 16 s (1 step) to 96 s (5 steps) on 16 vCPUs (AMD EPYC), summing to 6.8 min.", "r²SCAN single point with band energies, 3 runs (6 atoms, 500 k-points, bands at 80 k-points, spin-polarised): 14 to 34 s each on 16 vCPUs, summing to 73 s.", "Together these used 2.2 vCPU-hours."]}}